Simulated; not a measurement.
{"formula": "BiZnFeO5", "space_group": "P2_1/c", "property": "orbital make-up of the electronic states", "method": {"name": "r²SCAN+U (U = 2.5 eV on Fe), with Löwdin's projections of the states", "program": "our DFT code", "known_error": "In our tests on eleven compounds of Cr to Ni, VASP's U, which acts on other orbitals than our DFT code's, gave the d states 1 to 9 points more of the valence edge, in one made the lowest empty state another band's, and moved the d states' centre up by up to 0.4 eV and the anion's p down by up to 0.6 in the five where those were compared, while another choice of orbitals often changes a share by 10 to 60% of itself."}, "notes": ["Our DFT code projects the states on free atoms' orbitals, made orthogonal by Löwdin's method, and our own script averages over energy, so counts and shares are approximate.", "A shell's centre is the mean energy of the middle 80% of its filled states, over all its element's atoms, and its marks are the means around their 10% and 90% points. Its count includes its share of the bonds, so a formally empty shell has one too.", "What a shell has below the lowest energy that is counted, as in the 2s bands of N, O and F, is left out, so its count can be short.", "In our tests against measurement (in arXiv:1505.05245 and arXiv:2007.11150), r²SCAN put the d states of Zn and Cd 1.6 to 3.2 eV too high.", "Energies are from the valence-band top, and states are counted down to −12 eV, or −17 for Bi 6s and Zn 3d. A shell may have gaps between its marks, so its centre is a mean and needn't be a level. Weight in a distant band can pull a mark far out, and the centre too.", "The U lowers the filled states of the shell that it acts on and raises the empty ones, so these figures depend on its size.", "The shares of the highest filled and the lowest empty state are means over any states that are degenerate with them. Those within 0.3 eV can differ, since a flatter band nearby can outweigh that state.", "The rest of the states lies in shells that aren't named, such as most elements' outer s, or in no orbital, as between the atoms. Most metals' empty p shells aren't projected on, so their neighbours' counts and shares take in part of that weight.", "These states are calculated without spin–orbit coupling, which would split Bi 6p.", "The remaining notes are on the crystal's structure and ground state.", "In our tests on oxides, the gap in r²SCAN with a U missed measured ones by 0.5 eV on average, and was about as often too wide as too narrow.", "r²SCAN+U can choose the wrong magnetic order, or give one to a crystal that really has none."], "caution": "The crystal's structure or ground state is in some doubt; see the notes after the results.", "structure": {"cell": {"a": 5.119, "b": 10.457, "c": 8.46, "beta": 102.77}, "sites": [["Bi", "4e", 0.0403, 0.0971, 0.1582], ["Zn", "4e", 0.4836, 0.1324, 0.8537], ["Fe", "4e", 0.1007, 0.6173, 0.9236], ["O", "4e", 0.1148, 0.5543, 0.1379], ["O", "4e", 0.2067, 0.2212, 0.6956], ["O", "4e", 0.2212, 0.0504, 0.9624], ["O", "4e", 0.2678, 0.7174, 0.4707], ["O", "4e", 0.3092, 0.5427, 0.782]], "relaxed_in": "r²SCAN+U (U = 2.5 eV on Fe)", "starting_structure": "a calculated one from the Materials Project"}, "values": {"filled_shells": {"Bi 6s": {"electrons_per_atom": 1.0, "centre_eV": -9.42, "lower_mark_eV": -9.9, "upper_mark_eV": -6.7}, "Bi 6p": {"electrons_per_atom": 1.1, "centre_eV": -4.47, "lower_mark_eV": -6.2, "upper_mark_eV": -2.4}, "Zn 3d": {"electrons_per_atom": 9.9, "centre_eV": -4.5, "lower_mark_eV": -5.5, "upper_mark_eV": -2.2}, "Fe 3d": {"electrons_per_atom": 5.6, "centre_eV": -5.64, "lower_mark_eV": -6.9, "upper_mark_eV": -1.8}, "O 2p": {"electrons_per_atom": 5.1, "centre_eV": -2.72, "lower_mark_eV": -5.9, "upper_mark_eV": -0.9}}, "shares_within_0.3_eV_of_the_valence_band_top_percent": {"O 2p": 77, "Fe 3d": 16, "Zn 3d": 3, "Bi 6p": 1, "the rest": 3}, "shares_within_0.3_eV_of_the_conduction_band_bottom_percent": {"O 2p": 42, "Bi 6s": 23, "Fe 3d": 7, "Zn 3d": 1, "Bi 6p": 1, "the rest": 27}, "shares_of_the_highest_filled_state_percent": {"O 2p": 77, "Fe 3d": 16, "Zn 3d": 4, "the rest": 2}, "shares_of_the_lowest_empty_state_percent": {"O 2p": 38, "Bi 6s": 23, "Fe 3d": 5, "Zn 3d": 1, "the rest": 33}}, "ground_state": {"method": "r²SCAN+U", "program": "our DFT code", "energy_above_hull_meV_per_atom": 97, "magnetic_order": "antiferromagnetic"}, "notes_on_the_results": {"notes": ["The remaining notes are on the crystal's structure and ground state.", "The ground state's band edges weren't searched for again with spin–orbit coupling, so its gap with that may be too wide."]}, "run_times": {"this_property": ["Our DFT code, r²SCAN+U single point with density of states (32 atoms, 72 k-points, 462-point k-mesh for the density of states, spin-polarised): 3.7 min on 16 vCPUs (AMD EPYC)."]}}